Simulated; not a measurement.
{"series": "Ions by the loss of H from InHₙ(NMe3), in the gas", "what_changes": "the number of H ligands, n", "about": "These values are gathered from the members' own records, and the series may have further members that aren't given here. A pair of members is compared in the methods that have both. The methods disagree on it if two put it in opposite orders, each by more than any stated margin, and it's otherwise too close to tell if one is within that margin. Signs are counted likewise. A percentage is null where the mean size is within the margin. Agreement between methods doesn't show that they're right.", "quantities": [{"quantity": "the threshold at 0 K of dissociative attachment, with the electron on what is lost, in eV", "methods_and_checks": ["A threshold is the least energy that an electron has to bring for the parts at rest, with no barrier or resonance calculated, and a negative one means that the step gives out energy. Single points in PySCF, in a triple-zeta basis with diffuse functions (quadruple zeta for CCSD(T)), on ωB97X-D3(BJ) structures, with a shared spin–orbit shift and, unless the value is vertical, zero-point energy. A member may never have been made. Each ion has the lowest form that any start reached. Other isomers weren't searched for, and may lie lower. Thresholds of attachment aren't checked against measurements."], "members": [{"member": "e⁻ + InH(NMe3) → In(NMe3) + H⁻", "ωB97M-V": 1.9, "PBE0-D3(BJ)": 1.9, "r²SCAN-D4": 1.87, "B2GP-PLYP-D3(BJ)": 2.0, "CCSD(T)": 1.9}, {"member": "e⁻ + InH2(NMe3) → InH(NMe3) + H⁻", "ωB97M-V": 0.94, "PBE0-D3(BJ)": 1.05, "r²SCAN-D4": 1.1, "B2GP-PLYP-D3(BJ)": 1.03, "CCSD(T)": 0.92}, {"member": "e⁻ + InH3(NMe3) → InH2(NMe3) + H⁻", "ωB97M-V": 2.45, "PBE0-D3(BJ)": 2.47, "r²SCAN-D4": 2.39, "B2GP-PLYP-D3(BJ)": 2.6, "CCSD(T)": 2.47}], "agreement": {"margin": 0.05, "all methods": {"on_each_member's_sign": {"agree": 3, "disagree": 0}, "on_each_pair's_order": {"agree": 3, "disagree": 0}}, "PBE0-D3(BJ) against ωB97M-V": {"on_each_member's_sign": {"agree": 3, "disagree": 0}, "on_each_pair's_order": {"agree": 3, "disagree": 0}, "mean_difference": 0.0433, "mean_absolute_difference_as_percent_of_the_mean_size": 2.5, "mean_absolute_difference_in_changes_between_members_as_percent_of_their_mean_size": 7.3}, "r²SCAN-D4 against ωB97M-V": {"on_each_member's_sign": {"agree": 3, "disagree": 0}, "on_each_pair's_order": {"agree": 3, "disagree": 0}, "mean_difference": 0.0233, "mean_absolute_difference_as_percent_of_the_mean_size": 4.7, "mean_absolute_difference_in_changes_between_members_as_percent_of_their_mean_size": 14.6}, "B2GP-PLYP-D3(BJ) against ωB97M-V": {"on_each_member's_sign": {"agree": 3, "disagree": 0}, "on_each_pair's_order": {"agree": 3, "disagree": 0}, "mean_difference": 0.113, "mean_absolute_difference_as_percent_of_the_mean_size": 6.4, "mean_absolute_difference_in_changes_between_members_as_percent_of_their_mean_size": 4.0}, "CCSD(T) against ωB97M-V": {"on_each_member's_sign": {"agree": 3, "disagree": 0}, "on_each_pair's_order": {"agree": 3, "disagree": 0}, "mean_difference": 0.0, "mean_absolute_difference_as_percent_of_the_mean_size": 0.8, "mean_absolute_difference_in_changes_between_members_as_percent_of_their_mean_size": 2.6}}}, {"quantity": "the threshold at 0 K of dissociative ionisation, in eV", "methods_and_checks": ["A threshold is the least energy that an electron has to bring for the parts at rest, with no barrier or resonance calculated, and a negative one means that the step gives out energy. Single points in PySCF, in a triple-zeta basis with diffuse functions (quadruple zeta for CCSD(T)), on ωB97X-D3(BJ) structures, with a shared spin–orbit shift and, unless the value is vertical, zero-point energy. A member may never have been made. Each ion has the lowest form that any start reached. Other isomers weren't searched for, and may lie lower. The check that follows covers only the members that are marked as within it. On 16 measured thresholds of dissociative ionisation (of halomethanes, three hydrides and three carbonyls), ωB97M-V is off by a mean of 0.25 eV (2.1%), which passes the limit of 3% that was set beforehand, as do its trends."], "members": [{"member": "e⁻ + InH(NMe3) → In(NMe3)⁺ + H + 2 e⁻", "ωB97M-V": 7.39, "PBE0-D3(BJ)": 7.25, "r²SCAN-D4": 7.4, "B2GP-PLYP-D3(BJ)": 7.16, "CCSD(T)": 7.34}, {"member": "e⁻ + InH2(NMe3) → InH(NMe3)⁺ + H + 2 e⁻", "ωB97M-V": 8.4, "PBE0-D3(BJ)": 8.24, "r²SCAN-D4": 8.34, "B2GP-PLYP-D3(BJ)": 8.19, "CCSD(T)": 8.37}, {"member": "e⁻ + InH3(NMe3) → InH2(NMe3)⁺ + H + 2 e⁻", "ωB97M-V": 8.61, "PBE0-D3(BJ)": 8.47, "r²SCAN-D4": 8.58, "B2GP-PLYP-D3(BJ)": 8.45, "CCSD(T)": 8.61}], "agreement": {"margin": 0.05, "all methods": {"on_each_member's_sign": {"agree": 3, "disagree": 0}, "on_each_pair's_order": {"agree": 3, "disagree": 0}}, "PBE0-D3(BJ) against ωB97M-V": {"on_each_member's_sign": {"agree": 3, "disagree": 0}, "on_each_pair's_order": {"agree": 3, "disagree": 0}, "mean_difference": -0.147, "mean_absolute_difference_as_percent_of_the_mean_size": 1.8, "mean_absolute_difference_in_changes_between_members_as_percent_of_their_mean_size": 1.6}, "r²SCAN-D4 against ωB97M-V": {"on_each_member's_sign": {"agree": 3, "disagree": 0}, "on_each_pair's_order": {"agree": 3, "disagree": 0}, "mean_difference": -0.0267, "mean_absolute_difference_as_percent_of_the_mean_size": 0.4, "mean_absolute_difference_in_changes_between_members_as_percent_of_their_mean_size": 5.7}, "B2GP-PLYP-D3(BJ) against ωB97M-V": {"on_each_member's_sign": {"agree": 3, "disagree": 0}, "on_each_pair's_order": {"agree": 3, "disagree": 0}, "mean_difference": -0.2, "mean_absolute_difference_as_percent_of_the_mean_size": 2.5, "mean_absolute_difference_in_changes_between_members_as_percent_of_their_mean_size": 5.7}, "CCSD(T) against ωB97M-V": {"on_each_member's_sign": {"agree": 3, "disagree": 0}, "on_each_pair's_order": {"agree": 3, "disagree": 0}, "mean_difference": -0.0267, "mean_absolute_difference_as_percent_of_the_mean_size": 0.3, "mean_absolute_difference_in_changes_between_members_as_percent_of_their_mean_size": 4.1}}}, {"quantity": "the threshold at 0 K of dissociative attachment, with the electron on what remains, in eV", "methods_and_checks": ["A threshold is the least energy that an electron has to bring for the parts at rest, with no barrier or resonance calculated, and a negative one means that the step gives out energy. Single points in PySCF, in a triple-zeta basis with diffuse functions (quadruple zeta for CCSD(T)), on ωB97X-D3(BJ) structures, with a shared spin–orbit shift and, unless the value is vertical, zero-point energy. A member may never have been made. Each ion has the lowest form that any start reached. Other isomers weren't searched for, and may lie lower. Thresholds of attachment aren't checked against measurements."], "members": [{"member": "e⁻ + InH(NMe3) → In(NMe3)⁻ (as loosely held pieces) + H", "note": "In(NMe3)⁻ has 1 stretched or broken In–N bond (4.40 Å). Without the long bond, its pieces are In (Hirshfeld charge -0.89) and C3H9N (Hirshfeld charge -0.11). So this value isn't comparable with an intact ion's. In r²SCAN-D4 and B2GP-PLYP-D3(BJ) the first search's form of In(NMe3)⁻ is lower than the one given, by up to 0.06 eV.", "ωB97M-V": 2.65, "PBE0-D3(BJ)": 2.36, "r²SCAN-D4": 2.38, "B2GP-PLYP-D3(BJ)": 2.59, "CCSD(T)": 2.59}, {"member": "e⁻ + InH2(NMe3) → InH(NMe3)⁻ (as loosely held pieces) + H", "note": "InH(NMe3)⁻ has 1 stretched or broken In–N bond (4.31 Å). Without the long bond, its pieces are InH (Hirshfeld charge -0.90) and C3H9N (Hirshfeld charge -0.10). So this value isn't comparable with an intact ion's. In ωB97M-V the form found of InH(NMe3)⁻ lies 0.84 eV above In(NMe2)⁻ and CH4, which were calculated separately, so it's at best metastable, and a loose complex of those would be lower.", "ωB97M-V": 1.83, "PBE0-D3(BJ)": 1.63, "r²SCAN-D4": 1.74, "B2GP-PLYP-D3(BJ)": 1.75, "CCSD(T)": 1.77}, {"member": "e⁻ + InH3(NMe3) → InH2(NMe3)⁻ + H", "note": "In ωB97M-V the form found of InH2(NMe3)⁻ lies 0.79 eV above InH(NMe2)⁻ and CH4, which were calculated separately, so it's at best metastable, and a loose complex of those would be lower.", "ωB97M-V": 2.33, "PBE0-D3(BJ)": 2.21, "r²SCAN-D4": 2.24, "B2GP-PLYP-D3(BJ)": 2.3, "CCSD(T)": 2.32}], "agreement": {"margin": 0.05, "all methods": {"on_each_member's_sign": {"agree": 3, "disagree": 0}, "on_each_pair's_order": {"agree": 3, "disagree": 0}}, "PBE0-D3(BJ) against ωB97M-V": {"on_each_member's_sign": {"agree": 3, "disagree": 0}, "on_each_pair's_order": {"agree": 3, "disagree": 0}, "mean_difference": -0.203, "mean_absolute_difference_as_percent_of_the_mean_size": 9.0, "mean_absolute_difference_in_changes_between_members_as_percent_of_their_mean_size": 20.7}, "r²SCAN-D4 against ωB97M-V": {"on_each_member's_sign": {"agree": 3, "disagree": 0}, "on_each_pair's_order": {"agree": 3, "disagree": 0}, "mean_difference": -0.15, "mean_absolute_difference_as_percent_of_the_mean_size": 6.6, "mean_absolute_difference_in_changes_between_members_as_percent_of_their_mean_size": 22.0}, "B2GP-PLYP-D3(BJ) against ωB97M-V": {"on_each_member's_sign": {"agree": 3, "disagree": 0}, "on_each_pair's_order": {"agree": 3, "disagree": 0}, "mean_difference": -0.0567, "mean_absolute_difference_as_percent_of_the_mean_size": 2.5, "mean_absolute_difference_in_changes_between_members_as_percent_of_their_mean_size": 6.1}, "CCSD(T) against ωB97M-V": {"on_each_member's_sign": {"agree": 3, "disagree": 0}, "on_each_pair's_order": {"agree": 3, "disagree": 0}, "mean_difference": -0.0433, "mean_absolute_difference_as_percent_of_the_mean_size": 1.9, "mean_absolute_difference_in_changes_between_members_as_percent_of_their_mean_size": 6.1}}}]}